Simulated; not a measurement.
{"material": "amorphous Si₇₉Mg₂₁ oxynitride with 47% N", "family": "silicate glasses and oxynitrides", "design": {"base": "Si", "second": "Mg", "second_percent": 21, "third": null, "third_percent": 0, "fourth": null, "fourth_percent": 0, "nitrogen": 47}, "nominal_atomic_percent": {"Mg": 8.57, "N": 27.81, "O": 31.36, "Si": 32.25}, "method": "One cell of this glass, which learned potentials quenched from the melt and DFT then relaxed. One cell's values scatter about the glass's. Springs kept the hot anions from pairing. So fast a quench leaves more disorder than a real glass has, and the composition may really crystallise or unmix. VASP then calculated the cells in r²SCAN+rVV10 at one k-point, without spin. A cell counts as relaxed if no force is over 0.15 eV/Å. A learned potential proposes how the ions follow a strain or a field, and directions in which it slides are pinned. That can leave one cell's modulus a fifth too high. The moduli are Voigt's averages, an upper bound. Neighbours are counted within 1.32 times the cation's usual distance to its three nearest anions, and their means are over the cations. The mean bond length averages each kind of bond's median. The formation energy is from the elements' crystals and molecules, whose runs had their own cutoff and k-meshes, with no correction. The electrons' responses are plain r²SCAN's. The spectrum is of independent electrons on a finer mesh, with the empty bands raised by HSE06's shift. Tauc's line is fitted where α is 30,000 to 200,000 per cm, and no gap is given where it ends well below the cells' lowest transitions. The index is at 633 nm, from ε∞ in a finite field, with that spectrum's dispersion.", "check_against_measurements": {"summary": "Against measurements on dense films and bulk glasses of oxides and oxynitrides, this method's mean error, and its root-mean-square error in a change, were: density 1% low and 5% (45 cases); Young's modulus 18% low and 21% (29 cases); index 1% high and 3% (34 cases); dielectric constant κ 3% low and 37% (76 cases); Tauc gap 13% low and 23% (31 cases, and 1 with no value). Over amorphous materials of all sorts, they were 1% high and 2% for 50 bond lengths, and 1% high and 13% for 53 coordination numbers. No formation energy or thermal conductivity was compared.", "properties": {"density": {"bar": "met", "least_change_taken_as_resolved": "12%"}, "Young's modulus": {"bar": "missed, with an error in a change of 21% (23% among films), against a bar of 11% and 64% for predicting no change", "least_change_taken_as_resolved": "26%"}, "refractive index": {"bar": "missed, with an error in a change of 4.1% among films, against a bar of 3.5% and 19% for predicting no change", "least_change_taken_as_resolved": "7%"}, "dielectric constant κ": {"bar": "missed, with an error in a change of 37% (45% among films), against a bar of 15% and 90% for predicting no change", "least_change_taken_as_resolved": "45%"}, "Tauc gap": {"bar": "missed, with an error in a change of 23%, against a bar of 9% and 39% for predicting no change", "least_change_taken_as_resolved": "26%"}, "mean bond length": {"bar": "missed, with an error in a change of 2.7% among films, against a bar of 2% and 22% for predicting no change", "least_change_taken_as_resolved": "4%"}, "mean coordination number": {"bar": "missed, with an error in a change of 13% (15% among films), against a bar of 10% and 69% for predicting no change", "least_change_taken_as_resolved": "17%"}}}, "atoms_in_the_cell": {"Mg": 9, "N": 28, "O": 31, "Si": 32}, "density_g_per_cm3": 2.775, "youngs_modulus_gpa": 135.38, "mean_coordination": 4.073, "mean_bond_length_angstrom": 1.78, "formation_energy_ev_per_atom": -2.015, "bulk_modulus_gpa": 102.014, "shear_modulus_gpa": 52.932, "failures": [], "structure_from_the_learned_potential": {"cubic_cell_side_angstrom": 10.638, "positions_angstrom": {"Mg": [[1.367, 8.204, 7.453], [4.735, 0.806, 3.499], [7.713, 3.415, 10.121], [6.495, 6.308, 6.215], [8.367, 6.062, 0.8], [8.331, 3.397, 6.015], [0.571, 5.826, 5.988], [1.229, 4.971, 2.777], [5.511, 5.942, 3.616]], "N": [[2.521, 0.601, 4.405], [10.147, 4.128, 6.277], [0.552, 9.129, 3.924], [0.692, 3.762, 8.721], [0.924, 0.775, 2.069], [8.776, 5.12, 9.55], [9.173, 10.162, 5.848], [5.232, 9.441, 3.629], [1.28, 10.113, 6.796], [7.231, 2.593, 8.096], [7.592, 1.373, 10.453], [10.339, 3.589, 2.336], [6.369, 9.008, 6.086], [7.723, 7.297, 7.779], [7.046, 7.048, 10.4], [7.25, 10.412, 7.868], [2.509, 9.028, 2.499], [7.008, 1.093, 5.014], [9.928, 9.233, 8.322], [8.81, 1.191, 2.498], [4.884, 8.62, 0.919], [6.0, 4.982, 8.751], [1.967, 6.576, 4.299], [1.887, 2.549, 6.391], [3.388, 8.835, 5.678], [7.565, 4.204, 1.53], [4.762, 6.865, 5.188], [10.13, 7.614, 6.025]], "O": [[2.775, 4.614, 1.708], [10.17, 1.518, 7.481], [0.905, 6.895, 2.029], [2.37, 7.968, 0.022], [4.484, 6.321, 10.459], [5.404, 8.388, 8.808], [0.715, 10.62, 10.064], [0.743, 5.653, 10.456], [6.96, 10.074, 1.735], [4.567, 3.102, 7.242], [3.021, 10.574, 0.447], [2.314, 6.603, 6.876], [3.833, 2.01, 2.267], [9.074, 9.959, 0.399], [2.405, 3.417, 3.913], [3.828, 0.652, 6.67], [10.506, 6.572, 8.232], [2.76, 1.924, 8.744], [6.658, 4.391, 6.27], [6.735, 7.422, 2.489], [1.703, 2.396, 0.252], [8.161, 3.335, 3.98], [9.036, 5.94, 2.707], [3.278, 4.295, 9.521], [5.021, 4.218, 2.902], [0.199, 1.859, 4.303], [8.687, 8.412, 3.835], [10.43, 8.009, 10.616], [5.36, 3.655, 0.346], [6.319, 2.029, 2.595], [7.312, 6.098, 4.524]], "Si": [[6.056, 3.674, 7.564], [2.678, 10.344, 5.933], [10.184, 9.5, 9.999], [10.443, 5.181, 9.163], [7.334, 1.134, 8.84], [1.746, 2.152, 4.746], [5.005, 8.622, 5.078], [7.408, 6.082, 9.074], [3.31, 2.08, 7.245], [9.841, 8.868, 4.93], [8.103, 0.385, 1.102], [0.34, 3.009, 7.163], [6.073, 3.485, 1.826], [1.636, 0.803, 0.512], [1.591, 10.323, 3.222], [5.957, 8.931, 2.239], [9.437, 7.692, 7.553], [7.448, 10.462, 6.012], [3.233, 9.048, 0.968], [7.616, 1.765, 3.625], [1.049, 7.113, 0.421], [5.484, 7.612, 10.311], [8.021, 7.023, 3.479], [4.727, 4.816, 9.965], [8.824, 4.186, 2.682], [3.438, 3.496, 2.584], [3.077, 7.091, 5.525], [1.52, 7.833, 3.277], [10.344, 10.558, 7.111], [6.614, 8.786, 7.791], [2.1, 3.187, 9.539], [10.392, 1.91, 2.692]]}}, "structure_relaxed_by_dft": {"cubic_cell_side_angstrom": 10.627, "positions_angstrom": {"Mg": [[1.39, 8.186, 7.518], [4.7, 0.808, 3.456], [7.707, 3.411, 10.11], [6.484, 6.291, 6.216], [8.365, 6.051, 0.789], [8.303, 3.378, 5.997], [0.566, 5.821, 5.997], [1.23, 4.978, 2.793], [5.532, 5.925, 3.613]], "N": [[2.522, 0.598, 4.4], [10.118, 4.121, 6.279], [0.565, 9.116, 3.93], [0.693, 3.756, 8.702], [0.924, 0.774, 2.066], [8.759, 5.11, 9.529], [9.173, 10.151, 5.85], [5.223, 9.445, 3.626], [1.284, 10.08, 6.806], [7.206, 2.587, 8.1], [7.601, 1.375, 10.457], [10.336, 3.593, 2.332], [6.359, 9.021, 6.086], [7.705, 7.291, 7.763], [7.044, 7.046, 10.388], [7.261, 10.399, 7.875], [2.504, 9.017, 2.481], [7.038, 1.132, 5.051], [9.911, 9.212, 8.314], [8.802, 1.194, 2.503], [4.882, 8.62, 0.915], [5.982, 4.987, 8.734], [1.971, 6.56, 4.296], [1.88, 2.539, 6.385], [3.388, 8.822, 5.668], [7.554, 4.195, 1.528], [4.763, 6.854, 5.186], [10.099, 7.593, 5.998]], "O": [[2.757, 4.626, 1.69], [10.158, 1.507, 7.492], [0.915, 6.884, 2.023], [2.378, 7.956, 0.002], [4.489, 6.312, 10.469], [5.386, 8.371, 8.792], [0.698, 10.619, 10.048], [0.744, 5.641, 10.428], [6.952, 10.069, 1.738], [4.554, 3.104, 7.228], [3.016, 10.569, 0.427], [2.309, 6.596, 6.881], [3.82, 2.018, 2.218], [9.064, 9.927, 0.414], [2.408, 3.411, 3.9], [3.824, 0.646, 6.665], [10.492, 6.564, 8.209], [2.762, 1.92, 8.743], [6.645, 4.377, 6.256], [6.716, 7.413, 2.492], [1.683, 2.399, 0.251], [8.153, 3.345, 3.974], [9.027, 5.939, 2.695], [3.269, 4.294, 9.511], [5.006, 4.215, 2.887], [0.198, 1.857, 4.302], [8.679, 8.426, 3.811], [10.431, 7.994, 10.598], [5.355, 3.642, 0.334], [6.303, 2.022, 2.61], [7.326, 6.105, 4.532]], "Si": [[6.043, 3.67, 7.556], [2.672, 10.322, 5.932], [10.167, 9.485, 9.987], [10.425, 5.168, 9.137], [7.329, 1.134, 8.847], [1.748, 2.149, 4.741], [5.006, 8.616, 5.072], [7.394, 6.077, 9.058], [3.305, 2.074, 7.239], [9.83, 8.863, 4.919], [8.104, 0.381, 1.113], [0.329, 2.998, 7.154], [6.061, 3.466, 1.815], [1.629, 0.805, 0.507], [1.59, 10.308, 3.217], [5.948, 8.928, 2.239], [9.418, 7.678, 7.526], [7.453, 10.462, 6.023], [3.232, 9.041, 0.952], [7.61, 1.77, 3.632], [1.06, 7.093, 0.414], [5.482, 7.606, 10.302], [8.019, 7.028, 3.473], [4.721, 4.812, 9.95], [8.817, 4.184, 2.674], [3.428, 3.504, 2.561], [3.076, 7.08, 5.526], [1.528, 7.82, 3.276], [10.34, 10.535, 7.115], [6.606, 8.78, 7.784], [2.091, 3.188, 9.529], [10.385, 1.914, 2.694]]}}, "run_times": ["melt and quench on the learned potential PET-MAD-S 1.6 (with VASP's single points, to correct its pressure), 6 runs (100 to 103 atoms): 6,706 to 8,134 s each on 4 vCPUs (AMD EPYC).", "r²SCAN+rVV10 relaxation in VASP, 6 runs (100 to 103 atoms): 163 to 533 s each on 16 vCPUs (AMD EPYC, Intel Xeon).", "r²SCAN response to a field in VASP, 4 runs (100 to 101 atoms): 444 to 1,117 s each on 16 vCPUs (AMD EPYC, Intel Xeon).", "r²SCAN+rVV10 force constants in VASP, 4 runs (100 to 101 atoms): 375 to 591 s each on 16 vCPUs (AMD EPYC, Intel Xeon).", "r²SCAN+rVV10 elastic constants in VASP, 6 runs (100 to 103 atoms): 664 to 1,232 s each on 16 vCPUs (AMD EPYC).", "HSE06 levels in VASP, 4 runs (100 to 101 atoms): 73 to 188 s each on 16 vCPUs (AMD EPYC, Intel Xeon).", "r²SCAN optical spectrum in VASP, 4 runs (100 to 101 atoms): 507 to 1,171 s each on 16 vCPUs (AMD EPYC, Intel Xeon)."]}